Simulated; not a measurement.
{"formula": "CuGeF6", "space_group": "P-1", "property": "band gap", "method": {"name": "HSE06, without phonons or spin–orbit coupling", "program": "dft", "known_error": "In our tests on 44 magnetic insulators of 3d metals, HSE06 missed the measured gap, mostly an edge of absorption, by 0.7 eV on average, and was usually too wide."}, "notes": ["Whether the gap is direct is judged in the zone of the magnetic cell, which is twice as large as the crystal's primitive cell and folds its bands.", "Excitations within a partly filled d shell can absorb light far below this gap.", "The remaining notes are on the crystal's structure and ground state.", "r²SCAN can choose the wrong magnetic order, or give one to a crystal that really has none."], "structure": {"cell": {"a": 4.829, "b": 4.955, "c": 5.164, "alpha": 63.11, "beta": 89.73, "gamma": 61.68}, "sites": [["Cu", "1a", 0, 0, 0], ["Ge", "1f", 0.5, 0, 0.5], ["F", "2i", 0.1356, 0.1262, 0.256], ["F", "2i", 0.2555, 0.1334, 0.7389], ["F", "2i", 0.4169, 0.4373, 0.2783]], "relaxed_in": "r²SCAN", "starting_structure": "a calculated one, made by putting other elements into a structure from the Materials Project or the Crystallography Open Database and relaxing it with the learned potential PET-OMat"}, "values": {"band_gap_eV": 4.76, "gap_type": "indirect", "least_direct_gap_eV": 4.84, "sizes_of_the_largest_moments_within_atomic_spheres_μB": {"Cu": 0.85}}, "ground_state": {"method": "r²SCAN", "program": "dft", "energy_above_hull_meV_per_atom": 0, "band_gap_eV": 1.24, "magnetic_order": "antiferromagnetic"}, "run_times": {"this_property": ["HSE06 single point with band energies (16 atoms, 40 k-points, bands at 6 k-points, spin-polarised): 43 s on 16 vCPUs (AMD EPYC)."]}}